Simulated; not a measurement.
{"formula": "BiNiSe", "space_group": "P2_13", "property": "surface energy and work function", "of": {"face": "(2 0 1)", "termination": "Ni, with BiSe2 at 0.98 Å beneath it as cut"}, "method": {"name": "r²SCAN on a slab", "program": "dft", "known_error": "In our r²SCAN tests, work functions were 0.2 eV too low on average and up to 0.7 (37 faces of 16 crystals), and five elements' mean surface energies within 21% of measurement; compounds' are untested."}, "notes": ["The slab has no spin, so any moment that Ni would take up at the face is left out.", "The surface stress is rough: in our test on one face of a metal, it went from 0.8 to 1.9 N/m with the mesh and the thickness.", "The cut parts a slightly buckled plane of atoms, and a face that ends in the whole plane can have very different values.", "The cut breaks 6.9 Bi–Ni (2.66 Å), 4.6 Ni–Se (2.49 Å) and 2.3 Bi–Se (2.80 Å) bonds per nm², besides 6.9 Bi–Se (3.39 Å) contacts, for the two new faces together.", "The slab is bare and stoichiometric. A learned potential (PET-OMat) chose its cut and starting positions, from which r²SCAN relaxed it. A reconstruction may have been missed, and no other thickness was tried.", "The values leave out spin–orbit coupling."], "caution": "Some of these results are doubtful; see the notes after them.", "values": {"surface_energy_J_per_m2": 0.53, "work_function_eV": 4.5, "tensile_surface_stress_averaged_over_directions_N_per_m": 0.3, "outer_atoms_move_out_from_slab_middle_A": {"Ni": -1.24}}, "structure": {"cell": {"a": 6.219}, "sites": [["Bi", "4a", 0.1149, 0.1149, 0.1149], ["Ni", "4a", 0.7676, 0.7676, 0.7676], ["Se", "4a", 0.3746, 0.3746, 0.3746]], "relaxed_in": "r²SCAN", "starting_structure": "a calculated one from the Materials Project", "slab": {"atoms": 48, "thickness_A": 11.1, "surface_cell": {"a": 6.22, "b": 13.91, "gamma": 90.0}}}, "ground_state": {"method": "r²SCAN", "program": "dft", "energy_above_hull_meV_per_atom": 15, "magnetic_order": "none"}, "notes_on_the_results": {"notes": ["Relaxing forms new Bi–Ni bonds of 2.60 Å in place of severed ones.", "It moves Ni atoms by up to 1.4 Å, so the values are of a face that has rearranged, and may no longer end as it was cut."]}, "run_times": {"this_property": ["The learned potential PET-OMat, first guess at the structure, which DFT may not use (12 atoms): 9 s on 4 vCPUs (AMD EPYC).", "The learned potential PET-OMat, screening and relaxations of candidate slabs, 3 runs (at most 112 atoms): from 54 s (1 face) to 3.6 min (7 faces) on 16 vCPUs, summing to 5.8 min.", "r²SCAN relaxation in a fixed cell, 4 runs (cell with vacuum): from 50 s (24 atoms, 36 k-points, 5 steps) to 2.5 min (36 atoms, 30 k-points, 7 steps) on 16 vCPUs, summing to 7.3 min.", "r²SCAN single point, 6 runs: from 25 s (12 atoms, 891 k-points) to 2.4 min (36 atoms, 63 k-points, cell with vacuum) on 16 vCPUs (AMD EPYC), summing to 7.8 min.", "r²SCAN single point (12 atoms, 864 k-points): 84 s on 4 vCPUs (AMD EPYC 9R05).", "Together these used 5.7 vCPU-hours.", "These runs were for 4 cuts of its faces together."]}}